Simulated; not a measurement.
{"formula": "CdIn4Sb4Se", "space_group": "R3m", "property": "phonon spectrum", "method": {"name": "harmonic phonons by finite displacements in r²SCAN+rVV10", "program": "The DFT code for the forces and phonopy 4.13 for the dynamical matrices, with our own scripts for the force constants, their interpolation and the sums", "known_error": "In our tests on crystals that r²SCAN makes metals without moments, the entropy at 298 K was typically 2% from the measured one and at worst 13% too low (13 crystals), the highest optical frequency at Γ, without any longitudinal shift, typically 4% and at worst 14% (14), and the zone's boundary wasn't tested. Those tests had phonopy's usual interpolation, and not this one, which hasn't been tested against measurement. It's least sure for the softest sound waves, which it can make too stiff or too soft, and so for the displacements, above all in layers, chains or molecules."}, "notes": ["The force constants are from frozen waves at 4 distinct wavevectors, on a superlattice that is at least 9 Å across. One 10.5 Å across wasn't run, since it might have passed our limits on one calculation's memory, time or number of runs. The softest waves were calculated again with more k-points.", "The electrons are smeared by 0.15 eV, which weakens any anomaly that comes from the Fermi surface.", "On a superlattice under 10 Å across the displacements may be off by 5% or more, since it has few of the long waves on which they rest.", "The sums over the modes are given whether or not the crystal survives to each temperature, and leave out anharmonicity, thermal expansion and the electrons' part.", "The k-points can move a metal's low modes far: in our tests a denser mesh raised one by half in one metal, and made a large imaginary one real in another.", "An instability that the Fermi surface causes between the calculated wavevectors could be missed, as could a weak one to a uniform strain.", "The Debye temperature is that of a Debye spectrum with the same mean frequency, and can lie far from the usual one, which rests on the sound waves.", "Wavevectors q are in the reciprocal axes of the conventional cell.", "The values leave out spin–orbit coupling."], "caution": "Some of these results are doubtful; see the notes after them.", "structure": {"cell": {"a": 4.57, "c": 55.59}, "sites": [["Cd", "3a", 0, 0, 0], ["In", "3a", 0, 0, 0.1983], ["In", "3a", 0, 0, 0.3957], ["In", "3a", 0, 0, 0.5997], ["In", "3a", 0, 0, 0.7968], ["Sb", "3a", 0, 0, 0.1473], ["Sb", "3a", 0, 0, 0.5487], ["Sb", "3a", 0, 0, 0.7458], ["Sb", "3a", 0, 0, 0.9501], ["Se", "3a", 0, 0, 0.3484]], "relaxed_in": "r²SCAN+rVV10", "starting_structure": "a calculated one, made by putting other elements into a structure from the Materials Project or the Crystallography Open Database and relaxing it with the learned potential PET-OMat"}, "values": {"has_imaginary_modes": false, "highest_frequency_cm-1": 211, "optical_frequencies_at_gamma_cm-1": [24, 24, 26, 26, 31, 31, 32, 32, 64, 69, 113, 122, 131, 131, 161, 170, 177, 180, 180, 180, 180, 181, 181, 181, 184, 184, 205], "frequencies_at_zone_boundary_cm-1": {"q = (0, 0, 3/2)": [14, 14, 16, 16, 29, 29, 31, 31, 32, 32, 33, 36, 92, 99, 128, 130, 130, 160, 172, 180, 180, 180, 180, 180, 181, 181, 184, 184, 186, 211], "q = (1/2, 0, 1/2)": [31, 32, 37, 38, 38, 42, 43, 47, 54, 56, 105, 116, 124, 132, 134, 137, 148, 153, 159, 162, 165, 172, 176, 178, 178, 179, 179, 180, 182, 197], "q = (0, 1/2, 1)": [34, 34, 38, 38, 39, 41, 42, 44, 53, 56, 107, 121, 122, 124, 134, 142, 148, 152, 160, 162, 165, 172, 177, 178, 178, 179, 179, 180, 182, 197]}, "dispersion_cm-1": {"(ζ, 0, 0)": {"ζ = 0": [0, 0, 0, 24, 24, 26, 26, 31, 31, 32, 32, 64, 69, 113, 122, 131, 131, 161, 170, 177, 180, 180, 180, 180, 181, 181, 181, 184, 184, 205], "ζ = 3/4*": [25, 31, 31, 34, 36, 37, 40, 43, 60, 62, 71, 85, 100, 109, 127, 132, 136, 153, 165, 174, 176, 179, 179, 179, 180, 181, 181, 182, 183, 202], "ζ = 3/2": [34, 34, 38, 38, 39, 41, 42, 44, 53, 56, 107, 121, 122, 124, 134, 142, 148, 152, 160, 162, 165, 172, 177, 178, 178, 179, 179, 180, 182, 197]}, "(ζ, ζ, 0)": {"ζ = 0": [0, 0, 0, 24, 24, 26, 26, 31, 31, 32, 32, 64, 69, 113, 122, 131, 131, 161, 170, 177, 180, 180, 180, 180, 181, 181, 181, 184, 184, 205], "ζ = 1/3*": [36, 38, 38, 41, 43, 67, 68, 69, 70, 71, 101, 123, 124, 124, 127, 140, 144, 148, 153, 153, 154, 170, 176, 176, 176, 182, 183, 183, 186, 196], "ζ = 1/2": [34, 34, 38, 38, 39, 41, 42, 44, 53, 56, 107, 121, 122, 124, 134, 142, 148, 152, 160, 162, 165, 172, 177, 178, 178, 179, 179, 180, 182, 197]}, "(0, 0, ζ)": {"ζ = 0": [0, 0, 0, 24, 24, 26, 26, 31, 31, 32, 32, 64, 69, 113, 122, 131, 131, 161, 170, 177, 180, 180, 180, 180, 181, 181, 181, 184, 184, 205], "ζ = 3/4*": [8, 8, 17, 21, 21, 28, 28, 31, 31, 32, 32, 51, 81, 107, 125, 131, 131, 161, 171, 179, 180, 180, 181, 181, 181, 181, 183, 184, 184, 208], "ζ = 3/2": [14, 14, 16, 16, 29, 29, 31, 31, 32, 32, 33, 36, 92, 99, 128, 130, 130, 160, 172, 180, 180, 180, 180, 180, 181, 181, 184, 184, 186, 211]}}, "density_of_states": {"bin_width_cm-1": 20, "percent_of_modes": [1, 15, 14, 5, 3, 6, 11, 8, 20, 16, 1]}, "mean_frequency_cm-1": 118, "mean_frequency_by_element_cm-1": {"Cd": 87, "In": 117, "Sb": 123, "Se": 130}, "debye_temperature_of_the_mean_frequency_K": 226, "widest_gap_cm-1": 10, "branch_groups": [{"branches": 29, "range_cm-1": [0, 186], "kinetic_energy_percent": {"Sb": 41, "In": 40, "Cd": 10}}, {"branches": 1, "range_cm-1": [196, 211], "kinetic_energy_percent": {"Se": 55, "In": 38}}], "zero_point_energy_meV_per_atom": 21.9, "vibrational_free_energy_meV_per_atom": {"50 K": 20, "100 K": 13, "200 K": -16, "298 K": -56, "600 K": -224, "1000 K": -506}, "vibrational_entropy_J_per_K_mol_atoms": {"50 K": 8.9, "100 K": 19.6, "200 K": 34.5, "298 K": 44.0, "600 K": 61.1, "1000 K": 73.8}, "isochoric_heat_capacity_J_per_K_mol_atoms": {"50 K": 11.6, "100 K": 19.1, "200 K": 23.2, "298 K": 24.1, "600 K": 24.7, "1000 K": 24.9}, "isochoric_specific_heat_at_298_K_J_per_g_K": 0.212, "mean_on_site_force_constant_N_per_m": {"Cd": 63, "In": 119, "Sb": 135, "Se": 90}, "rms_displacement_along_one_axis_at_298_K_Å": {"Cd": 0.149, "In": 0.136, "Sb": 0.127, "Se": 0.126}, "rms_displacement_along_one_axis_at_0_K_Å": {"Cd": 0.049, "In": 0.044, "Sb": 0.042, "Se": 0.047}, "rms_displacement_by_axis_at_298_K_Å": {"Cd": {"c": 0.135, "perpendicular to c": 0.155}, "In": {"c": 0.137, "perpendicular to c": 0.136}, "Sb": {"c": 0.126, "perpendicular to c": 0.128}, "Se": {"c": 0.124, "perpendicular to c": 0.127}}}, "ground_state": {"method": "r²SCAN+rVV10", "program": "dft", "energy_above_hull_meV_per_atom": 18, "magnetic_order": "none"}, "notes_on_the_results": {"notes": ["For the interpolation, each force constant is shared among its pair's periodic images, with weights that fall as the seventh power of their distance, and the shares are then adjusted to meet Born and Huang's conditions of rotational invariance and zero stress. That leaves the modes at the superlattice's own wavevectors as they were calculated.", "The zone's boundary is listed only where a wave doubles the cell. The softest mode there has 50% of its kinetic energy on Sb and 48% on In, and moves the atoms mostly perpendicular to c.", "It's calculated as a metal, without LO–TO splitting, so if the real crystal has a gap, the top of each band of modes may be too low.", "The dispersion's lines are in the reciprocal axes of the conventional cell, and run from Γ up to the wave that doubles the primitive cell. A point with * is interpolated, which is least sure for the lowest branches, and can make a real mode imaginary, or an imaginary one real. On a superlattice under 10 Å across, a low mode with * can be off by half or more, as one was in our test of HfVGe.", "The remaining notes are on the crystal's structure and ground state.", "In r²SCAN+rVV10, a gap as narrow as this crystal's is often half the real one, or less."]}, "run_times": {"this_property": ["r²SCAN+rVV10 single point, 82 runs: from 17 s (10 atoms, 392 k-points) to 10 min (20 atoms, 484 k-points) on 16 vCPUs, summing to 2.3 h.", "phonopy, phonon spectrum and thermal properties from given force constants (10 atoms): 2 s on 4 vCPUs (Intel Xeon).", "phonopy, phonon spectrum and thermal properties from given force constants (10 atoms): 2 s on 1 vCPU (Intel Xeon).", "phonopy, phonon density of states from given force constants (10 atoms): 1 s on 1 vCPU (Intel Xeon).", "phonopy, phonon dispersion from given force constants (10 atoms): 1 s on 1 vCPU (Intel Xeon).", "Together these used 37 vCPU-hours."]}}